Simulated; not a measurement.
{"formula": "Na2MnInS4", "space_group": "P2/m", "property": "band gap", "method": {"name": "HSE06, without phonons or spin–orbit coupling", "program": "dft", "known_error": "In our tests HSE06 and r²SCAN disagreed on which magnets are half-metals, as on Co₂MnSi and Co₂FeSi, and we have no test of one spin's gap against measurement."}, "notes": ["HSE06 exaggerates a metal's splitting of the spins, and can make a half-metal of one that really has no such gap, or no moments.", "The calculation keeps the crystal's symmetry, so it could miss a gap that needs orbitals or charges to order, or atoms to pair.", "The remaining notes are on the crystal's structure and ground state.", "Without a U, r²SCAN can turn an insulating sulfide or selenide with moments into a metal, as r²SCAN did GaV₄S₈ in our tests, though most such metals had no gap in HSE06 either.", "r²SCAN can give a metal moments that are too large, or that the real one lacks, and can choose the wrong order."], "values": {"band_gap_eV": 0.0, "gap_of_one_spin_eV": 2.44}, "structure": {"cell": {"a": 6.406, "b": 3.754, "c": 6.915, "beta": 107.6}, "sites": [["Na", "1a", 0, 0, 0], ["Na", "1e", 0.5, 0.5, 0], ["Mn", "1f", 0, 0.5, 0.5], ["In", "1g", 0.5, 0, 0.5], ["S", "2m", 0.2293, 0, 0.7125], ["S", "2n", 0.2442, 0.5, 0.2872]], "relaxed_in": "r²SCAN", "starting_structure": "a calculated one from the Alexandria database"}, "ground_state": {"method": "r²SCAN", "program": "dft", "energy_above_hull_meV_per_atom": 37, "band_gap_eV": 0.0, "magnetic_order": "ferromagnetic"}, "notes_on_the_results": {"notes": ["The valence and conduction bands overlap, by at least 0.56 eV.", "It is a half-metal in HSE06: the minority spin has a gap of 2.44 eV, with the Fermi level about 1.1 eV above the gap's lower edge.", "In r²SCAN it is a half-metal too."]}, "run_times": {"this_property": ["HSE06 single point with band energies, 2 runs (8 atoms, 96 k-points, bands at 10 k-points, spin-polarised): 39 to 84 s each on 16 vCPUs (Intel Xeon).", "PBEsol+U single point, 2 runs (8 atoms, 16 k-points, spin-polarised): 7 to 10 s each on 4 vCPUs (Intel Xeon).", "PBEsol+U search for the lowest filling of the orbitals (8 atoms, 16 k-points, spin-polarised, light settings): 3 s on 4 vCPUs (AMD EPYC).", "Together these used 34 vCPU-minutes."]}}